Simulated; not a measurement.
{"formula": "SrMnAl3", "space_group": "Pm-3m", "property": "optical response and colour of a metal", "method": {"name": "r²SCAN", "program": "dft", "known_error": "In our tests on 21 metals, its reflectance near 633 nm missed the measured one by 4 percentage points in the median, but by 19 to 28 in copper, TiN and AuAl₂, and in an earlier test by 38 in VN."}, "notes": ["The spectrum is that of independent particles, without local fields or spin–orbit coupling. The free electrons' damping isn't calculated, but taken as 0.1 eV. The transitions between bands are smeared by 0.1 eV, and their lifetimes, which would smooth peaks and dips, are left out.", "A reflectance is a flat surface's at normal incidence, and the colour is that of its mirror reflection in daylight. They and ε are means over polarisations. The film is free-standing and has that mean ε, and the sunlight is AM1.5G. The sphere is far smaller than the wavelength, and a value for a range is a mean over photon energy. The dip is the lowest clear local minimum from 390 to 750 nm, and its place is only rough.", "These are the figures of the magnetic order that is given, and can change much with that order. The plasma energy and colour can be far off if the moments are false.", "The remaining notes are on the crystal's structure and ground state.", "r²SCAN can give a metal moments that are too large, or that the real one lacks, and can choose the wrong order."], "caution": "Some of these results are doubtful; see the notes after them.", "values": {"unscreened_plasma_energy_of_free_electrons_eV": null, "lowest_plasmon_eV": null, "interband_onset_eV": null, "reflectance_percent": {"450 nm": 43, "550 nm": 52, "633 nm": 43, "650 nm": 42}, "permittivity_at_633_nm": {"ε1": 15, "ε2": 13}, "dip_in_reflectance": {"wavelength_nm": 440, "reflectance_percent": 39}, "interband_ε2": {"0.5 eV": 14, "0.75 eV": 9.6, "1 eV": 18, "1.25 eV": 13, "1.5 eV": 14, "2 eV": 14, "3 eV": 15, "5 eV": 7.3}, "colour_CIELAB": {"L*": 75, "a*": -5, "b*": 5, "C*": 7}, "sunlight_absorbed_by_an_opaque_piece_percent": 56, "daylight_through_a_10_nm_film_percent": 23, "absorption_of_a_small_sphere_in_water_um2_per_um3": {"400 to 700 nm": 11, "700 to 1350 nm": 4.3}, "mean_interband_ε2_from_800_to_2500_nm": 13}, "structure": {"cell": {"a": 4.726}, "sites": [["Sr", "1a", 0, 0, 0], ["Mn", "1b", 0.5, 0.5, 0.5], ["Al", "3c", 0, 0.5, 0.5]], "relaxed_in": "r²SCAN", "starting_structure": "a calculated one from the Alexandria database"}, "ground_state": {"method": "r²SCAN", "program": "dft", "energy_above_hull_meV_per_atom": 139, "magnetic_order": "antiferromagnetic"}, "notes_on_the_results": {"notes": ["In this method it is a semimetal, whose few free carriers depend on how the Fermi level is smeared. Their plasma energy comes out about 1.4 eV, which is too rough to count as a value, and the plasmon gets none either.", "Up to 8 eV, the mean ε₂ of the transitions between bands has local peaks of 17 at 1.0 eV, 24 at 2.2 eV and 17 at 3.8 eV. It is already over 1 at 0.3 eV, the lowest energy that is looked at, so no onset is given.", "Between 0.5 and 5 eV, a small sphere of it in water absorbs with its most prominent peak at 2.76 eV, where its cross-section for each volume is 18 μm² per μm³ and ε is 3.1 + 13i. By 5 eV that cross-section has risen further, to 70. The sphere's plasmon needs ε₁ near −3.5 and a small ε₂."]}, "run_times": {"this_property": ["r²SCAN single point with independent-particle optics (10 atoms, 432 k-points, 115 bands, k·p interpolation between the k-points, spin-polarised): 92 s on 4 vCPUs (AMD EPYC)."]}}